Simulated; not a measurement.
{"formula": "YAgSe2", "space_group": "Cm", "property": "effective masses", "method": {"name": "r²SCAN without spin–orbit coupling or phonons, as the bare bands' conductivity masses, averaged over each edge's carriers at 300 K", "program": "The DFT code and BoltzTraP2 26.3.1", "known_error": "In our tests against HSE06 with spin–orbit coupling, r²SCAN's mean masses were 8% off for the electrons of 12 semiconductors and 13% off for the holes of nine, which were mostly too light."}, "notes": ["A carrier's mass is the harmonic mean over directions.", "The distance to the next band is the least at one k-point, among the states within 0.1 eV of the edge.", "Coordinates of k are in the reciprocal axes of the conventional cell.", "The remaining notes are on the crystal's structure and ground state.", "r²SCAN puts Cu's and Ag's filled d levels too high, so such a compound's gap is typically 0.6 to 1.1 eV too narrow, and can close."], "caution": "The crystal's structure or ground state is in some doubt; see the notes after the results.", "structure": {"cell": {"a": 13.427, "b": 5.606, "c": 5.725, "beta": 114.36}, "sites": [["Ag", "2a", 0, 0, 0], ["Ag", "2a", 0.2253, 0, 0.8988], ["Y", "2a", 0.4512, 0, 0.5572], ["Y", "2a", 0.6977, 0, 0.2916], ["Se", "2a", 0.2153, 0, 0.3665], ["Se", "2a", 0.4627, 0, 0.0632], ["Se", "2a", 0.6837, 0, 0.7867], ["Se", "2a", 0.9305, 0, 0.4892]], "relaxed_in": "r²SCAN", "starting_structure": "a calculated one from the Materials Project"}, "values": {"electron_mass_mₑ": 0.26, "electron_masses_by_direction_mₑ": {"at 2° from the normal to the bc plane": 0.19, "across that direction": 0.31}, "electron_density_of_states_mass_mₑ": 0.25, "effective_density_of_conduction_states_at_300_K_per_cm3": 3.2e+18, "conduction_bottom_at": "Γ", "distance_to_the_next_conduction_band_eV": 0.41, "hole_mass_mₑ": 0.49, "hole_masses_by_direction_mₑ": {"along c": 0.29, "along b": 0.39, "normal to the bc plane": 9.6}, "hole_density_of_states_mass_mₑ": 1.2, "effective_density_of_valence_states_at_300_K_per_cm3": 3.4e+19, "valence_top_at": "zone-boundary point k = (0.5, 0.5, −0.5)", "distance_to_the_next_valence_band_eV": 0.15}, "ground_state": {"method": "r²SCAN", "program": "dft", "energy_above_hull_meV_per_atom": 35, "magnetic_order": "none"}, "notes_on_the_results": {"notes": ["The remaining notes are on the crystal's structure and ground state.", "The crystal's relaxation moved far from the starting structure.", "The crystal's relaxation began in space group P1 with 8 atoms in the primitive cell, and ended within 0.03 Å of the higher symmetry of space group Cm.", "The crystal lies 35 meV per atom above another structure of this formula, one built by analogy with a form of YAgTe₂, in space group P-42_1m.", "Another structure of this formula, one from the Materials Project in space group P2_12_12_1, lies 25 meV per atom below the crystal."]}, "run_times": {"this_property": ["r²SCAN single point with band energies, 5 runs (8 atoms, 48 k-points): from 11 s (bands at 148 k-points) to 21 s (bands at 320 k-points) on 16 vCPUs (AMD EPYC), summing to 78 s.", "BoltzTraP2, band interpolation and Boltzmann transport (8 atoms, 5 bands, 688 irreducible k-points): 15 s on 4 vCPUs (AMD EPYC).", "Together these used 22 vCPU-minutes."]}}